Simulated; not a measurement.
{"formula": "VRh2Cu", "space_group": "P4/mmm", "property": "electric field gradients and quadrupole couplings", "method": {"name": "r²SCAN", "program": "dft", "known_error": "In our tests on 74 crystals, none a known magnet or with a U, 83 quadrupole couplings lay typically 10% from the measured ones, but small ones can be far off, and in four salts with nearly degenerate d orbitals Fe's Mössbauer splittings were mostly 1.6 to 3 times too large."}, "notes": ["The gradients are for atoms at rest. Vzz is the tensor's principal value of largest size. A coupling is the size of eQVzz/h, for the isotope's tabulated quadrupole moment Q (Stone, IAEA, INDC(NDS)-0833, 2021).", "The gradients are those of the magnetic state, whose order, uneven filling of the orbitals or slight distortion can give a site a gradient or an asymmetry that the structure's symmetry forbids. Where it makes a site's atoms differ, the largest is given. An NQR line leaves out the hyperfine field of that order, which would split it."], "caution": "Some of these results are doubtful; see the notes after them.", "structure": {"cell": {"a": 3.888, "c": 3.43}, "sites": [["V", "1a", 0, 0, 0], ["Rh", "2e", 0, 0.5, 0.5], ["Cu", "1c", 0.5, 0.5, 0]], "relaxed_in": "r²SCAN", "starting_structure": "a calculated one from the Alexandria database"}, "values": {"sites": {"V": {"Vzz_1e21_V_per_m2": -0.87, "asymmetry": 0.0, "isotope": "51V", "quadrupole_coupling_size_MHz": 1.1, "highest_NQR_line_MHz": 0.235}, "Rh": {"Vzz_1e21_V_per_m2": -5.49, "asymmetry": 0.54}, "Cu": {"Vzz_1e21_V_per_m2": -2.78, "asymmetry": 0.0, "Vzz_axis": "along c", "isotope": "63Cu", "quadrupole_coupling_size_MHz": 14.8, "highest_NQR_line_MHz": 7.39}}}, "ground_state": {"method": "r²SCAN", "program": "dft", "energy_above_hull_meV_per_atom": 51, "magnetic_order": "ferromagnetic", "kind_of_order_is_decided_in_this_method": false}, "notes_on_the_results": {"notes": ["By Löwdin's projections, Cu's d orbitals hold 9.67 electrons, and dxy + dx²−y² − (dxz + dyz)/2 − dz² is −0.04, with z along the axis of Vzz. These counts move charge from anions to cations, so they compare only between sites with like neighbours, and to about 0.03 electron. A positive imbalance makes Vzz more positive, but uneven p orbitals, which aren't counted, often outweigh it.", "At V and Rh, a coarser mesh of k-points may change the gradient by up to a quarter, or by 0.04 × 10²¹ V/m² where it is small.", "The remaining notes are on the crystal's structure and ground state.", "The crystal lies 51 meV per atom above another structure of this formula, one from Alexandria in space group Pmmn.", "The magnetic order is undecided, since the lowest states are too close to rank with confidence. DFT often gives a metal weak moments that the real one lacks, so this one's may not be real."]}, "run_times": {"this_property": ["r²SCAN single point with electric field gradients, 2 runs (4 atoms, spin-polarised): 73 s (7,200 k-points) and 2.3 min (19,404 k-points) on 16 vCPUs (Intel Xeon).", "r²SCAN single point (4 atoms, 4,000 k-points, spin-polarised): 3.3 min on 4 vCPUs (Intel Xeon).", "Together these used 69 vCPU-minutes."]}}